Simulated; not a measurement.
{"formula": "La2Si2O7", "space_group": "P2_1/c", "property": "lattice thermal conductivity", "of": {"temperature_K": 600}, "method": {"name": "the phonons' Boltzmann equation by relaxation times, with three-phonon and isotope scattering, and wave-like tunnelling between branches, on forces from r²SCAN", "program": "The DFT code and phono3py 4.13, with our own scripts for the force constants", "known_error": "In our tests near 300 K, some in PBEsol, crystals that were too anharmonic for this method or had imaginary modes came out at 0.3 to 4 times the measured value."}, "notes": ["The crystal is taken as perfectly ordered, and any mixing of its elements on one kind of site, as in a solid solution, would usually lower the conductivity, and greatly if their masses differ widely.", "An element's sites are numbered in the order in which the structure lists them.", "Wavevectors q are in the reciprocal axes of the conventional cell.", "The remaining notes are on the crystal's structure and ground state.", "A crystal with this formula and space group has been made, but this one began from another, predicted structure, and needn't have the same arrangement of atoms.", "The gap in r²SCAN is typically 20 to 30% too narrow, by our tests."], "caution": "Some of these results are doubtful; see the notes after them.", "values": {"conductivity_W_per_m_K": null}, "structure": {"cell": {"a": 4.713, "b": 11.574, "c": 5.885, "beta": 95.57}, "sites": [["La", "4e", 0.3769, 0.1478, 0.5942], ["Si", "4e", 0.1382, 0.6086, 0.3656], ["O", "2a", 0, 0, 0], ["O", "4e", 0.1194, 0.1938, 0.2323], ["O", "4e", 0.2839, 0.5556, 0.1463], ["O", "4e", 0.3681, 0.6773, 0.5384]], "relaxed_in": "r²SCAN", "starting_structure": "a calculated one from the Open Quantum Materials Database"}, "ground_state": {"method": "r²SCAN", "program": "dft", "energy_above_hull_meV_per_atom": 57, "magnetic_order": "none"}, "notes_on_the_results": {"notes": ["The conductivity isn't settled, since the fitted force constants give imaginary phonons, among them one of 22i cm⁻¹ at q = (1/4, 0, −1/6) (in the Brillouin zone of P2_1/c), with 63% of its kinetic energy on La and 33% on O (17% on O1), so the crystal may be unstable at 0 K in this method, though the error from the fit or the k-points can be as large in a soft mode.", "With the imaginary modes simply left out, phono3py gives 1.5 W/(m K) at 600 K, as a mean over directions, with principal values from 1.3 to 1.6. That is by relaxation times and tunnelling, and without four-phonon scattering. It may be far off, and counts as no value. In our test in DFT, five real crystals with modes of up to 110i cm⁻¹ came out at 0.3 to 1.9 times their measured conductivities.", "A separate calculation of its harmonic spectrum, by frozen waves, found no imaginary mode at its own wavevectors.", "The remaining notes are on the crystal's structure and ground state.", "The crystal lies 57 meV per atom above another structure of this formula, in space group P4_1."]}, "run_times": {"this_property": ["Drawing of randomly displaced supercells: 3 s on 4 vCPUs (Intel Xeon).", "r²SCAN single point, 62 runs: from 8 s (110 atoms, 2 k-points) to 55 s (110 atoms, 6 k-points) on 16 vCPUs (AMD EPYC), summing to 17 min.", "r²SCAN single point, 12 runs: from 27 s (66 atoms, 3 k-points) to 34 s (66 atoms, 4 k-points) on 4 vCPUs (AMD EPYC), summing to 6.0 min.", "r²SCAN DFPT permittivity and Born charges with their ground state (22 atoms, 30 k-points, further k-points of its own for the field's response): 18 s on 16 vCPUs (AMD EPYC).", "phono3py, harmonic phonons, after a fit of force constants to given forces (22 atoms, 315 q-points): 2.1 min on 16 vCPUs (Intel Xeon).", "phono3py, phonon Boltzmann transport by relaxation times with three-phonon scattering, after a fit of force constants to given forces (22 atoms, 315 q-points): 4.3 min on 16 vCPUs (Intel Xeon).", "Together these used 6.8 vCPU-hours."]}}